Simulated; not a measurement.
{"material": "amorphous Si₇₂Al₂₈ oxynitride with 37% N", "family": "silicate glasses and oxynitrides", "design": {"base": "Si", "second": "Al", "second_percent": 28, "third": null, "third_percent": 0, "fourth": null, "fourth_percent": 0, "nitrogen": 37}, "nominal_atomic_percent": {"Al": 10.9, "N": 22.6, "O": 38.48, "Si": 28.02}, "method": "The learned potential PET-MAD-S 1.6 cooled 6 melts of about 102 atoms (starting temperature 3700 to 4300 K) at 81 to 94 K/ps, with its pressure corrected to DFT's, to 45% of their starting temperature, and then to 300 K in a few ps. r²SCAN+rVV10 then relaxed each glass's atoms and volume at 0 K. Springs kept the hot anions from pairing. So fast a quench leaves more disorder than a real glass has, and the composition may really crystallise or unmix. VASP then calculated the cells in r²SCAN+rVV10 at one k-point, without spin. A learned potential proposes how the ions follow a strain or a field, and directions in which it slides are pinned. That can leave one cell's modulus a fifth too high. The moduli are Voigt's averages, an upper bound. Neighbours are counted within 1.32 times the cation's usual distance to its three nearest anions, and their means are over the cations. The mean bond length averages each kind of bond's median. The formation energy is from the elements' crystals and molecules, with no correction. The electrons' responses are plain r²SCAN's. The spectrum is of independent electrons on a finer mesh, with the empty bands raised by HSE06's shift. Tauc's line is fitted where α is 30,000 to 200,000 per cm, and no gap is given where it ends well below the cells' lowest transitions. The index is at 633 nm, from ε∞ in a finite field, with that spectrum's dispersion.", "check_against_measurements": {"summary": "Against measurements on dense films and bulk glasses of oxides and oxynitrides, this method's mean error, and its root-mean-square error in a change, were: density 1% low and 5% (45 cases); Young's modulus 18% low and 21% (29 cases); index 1% high and 3% (34 cases); dielectric constant κ 3% low and 37% (76 cases); Tauc gap 13% low and 23% (31 cases, and 1 with no value). Over amorphous materials of all sorts, they were 1% high and 2% for 50 bond lengths, and 1% high and 13% for 53 coordination numbers. No formation energy or thermal conductivity was compared.", "properties": {"density": {"bar": "met", "least_change_taken_as_resolved": "12%"}, "Young's modulus": {"bar": "missed, with an error in a change of 21% (23% among films), against a bar of 11% and 64% for predicting no change", "least_change_taken_as_resolved": "26%"}, "refractive index": {"bar": "missed, with an error in a change of 4.1% among films, against a bar of 3.5% and 19% for predicting no change", "least_change_taken_as_resolved": "7%"}, "dielectric constant κ": {"bar": "missed, with an error in a change of 37% (45% among films), against a bar of 15% and 90% for predicting no change", "least_change_taken_as_resolved": "45%"}, "Tauc gap": {"bar": "missed, with an error in a change of 23%, against a bar of 9% and 39% for predicting no change", "least_change_taken_as_resolved": "26%"}, "mean bond length": {"bar": "missed, with an error in a change of 2.7% among films, against a bar of 2% and 22% for predicting no change", "least_change_taken_as_resolved": "4%"}, "mean coordination number": {"bar": "missed, with an error in a change of 13% (15% among films), against a bar of 10% and 69% for predicting no change", "least_change_taken_as_resolved": "17%"}}}, "density_g_per_cm3": {"mean": 2.742, "standard_error": 0.054, "cells": 6}, "youngs_modulus_gpa": {"mean": 142.633, "standard_error": 6.076, "cells": 6}, "refractive_index": {"mean": 1.735, "standard_error": 0.006, "cells": 4}, "static_dielectric_constant": {"mean": 6.728, "standard_error": 0.133, "cells": 4}, "tauc_gap_ev": {"mean": 5.369, "standard_error": 0.143, "cells": 4}, "mean_coordination": {"mean": 4.008, "standard_error": 0.012, "cells": 6}, "mean_bond_length_angstrom": {"mean": 1.714, "standard_error": 0.001, "cells": 6}, "formation_energy_ev_per_atom": {"mean": -2.226, "standard_error": 0.009, "cells": 6}, "neighbours": {"Al": {"N": {"number": 1.591, "median_distance_angstrom": 1.864}, "O": {"number": 2.439, "median_distance_angstrom": 1.787}}, "N": {"Al": {"number": 0.761, "median_distance_angstrom": 1.864}, "Si": {"number": 2.333, "median_distance_angstrom": 1.722}}, "O": {"Al": {"number": 0.688, "median_distance_angstrom": 1.787}, "Si": {"number": 1.547, "median_distance_angstrom": 1.631}}, "Si": {"N": {"number": 1.883, "median_distance_angstrom": 1.722}, "O": {"number": 2.117, "median_distance_angstrom": 1.631}}}, "spectrum": {"note": "Near and below the gap it includes the defect states that so fast a quench leaves.", "photon_energy_ev": [4.4, 4.9, 5.4, 5.9, 6.4, 6.9, 7.4, 7.9, 8.4], "epsilon_2": [0.0, 0.008, 0.04, 0.125, 0.281, 0.51, 0.847, 1.215, 1.612]}, "notes_on_the_results": {"remarks": ["HSE06's highest filled and lowest empty levels at Γ, which may be a defect's, lie 4.90, 4.63, 4.54, 4.79 eV apart in the cells. It puts the six levels on each side of the gap 0.96 eV further apart, on average, than r²SCAN does.", "Tauc's line is fitted to the cells' mean r²SCAN spectrum of independent electrons, raised by that much, where α is 30,000 to 200,000 cm⁻¹. α first reaches 10,000 cm⁻¹ at 5.65 eV and 100,000 cm⁻¹ at 7.00 eV.", "The cells' own indices are 1.730, 1.752, 1.730, 1.730, and those cells' mean density is 2.782 g/cm³."]}, "run_times": ["melt and quench on the learned potential PET-MAD-S 1.6 (with VASP's single points, to correct its pressure), 6 runs (100 to 103 atoms): 5,505 to 6,876 s each on 4 vCPUs (AMD EPYC).", "r²SCAN+rVV10 relaxation in VASP, 6 runs (100 to 103 atoms): 153 to 367 s each on 16 vCPUs (AMD EPYC, Intel Xeon).", "r²SCAN response to a field in VASP, 4 runs (100 to 103 atoms): 836 to 1,394 s each on 16 vCPUs (AMD EPYC, Intel Xeon).", "r²SCAN+rVV10 force constants in VASP, 4 runs (100 to 103 atoms): 413 to 559 s each on 16 vCPUs (AMD EPYC, Intel Xeon).", "r²SCAN+rVV10 elastic constants in VASP, 6 runs (100 to 103 atoms): 532 to 1,038 s each on 16 vCPUs (AMD EPYC, Intel Xeon).", "HSE06 levels in VASP, 4 runs (100 to 103 atoms): 114 to 431 s each on 16 vCPUs (AMD EPYC, Intel Xeon).", "r²SCAN optical spectrum in VASP, 4 runs (100 to 103 atoms): 295 to 747 s each on 16 vCPUs (AMD EPYC, Intel Xeon)."]}